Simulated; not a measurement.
{"formula": "YSc3O6", "space_group": "P2_1/m", "property": "point defect", "of": {"defect": "Y on Sc's site", "site": ["Sc", "2e", 0.677, 0.25, 0.0091]}, "method": {"name": "DD-RSH-CAM supercell at one k-point, with the atoms held where r²SCAN left them after a search in PBEsol, and corrected for its size", "program": "VASP 6.6.1, with our DFT code for the band gap and the permittivities, and pydefect 0.10.1 for the correction", "known_error": "This sort of defect wasn't checked systematically, but donors' levels deeper than 0.1 eV were 0.4 eV from measured ones on average, and anion vacancies' 0.2 eV."}, "notes": ["An electron that might trap itself beside it wasn't sought. Only the nearest neighbours are listed, so longer bonds may be left out.", "In our tests on nine oxides of Zn, Cd or main-group metals, DD-RSH-CAM's gap was always wider than the measured one, by 0.7 eV on average. So this gap may be too wide, and levels may lie nearer one edge or both than is given.", "The remaining notes are on the crystal's structure and ground state.", "The gap in r²SCAN is typically 20 to 30% too narrow, by our tests."], "caution": "Some of these results are doubtful; see the notes after them.", "values": {"host_band_gap_eV": 5.42, "stable_charges": null, "transition_levels": [{"charges": "+1/0", "above_valence_band_eV": null, "below_conduction_band_eV": null}]}, "structure": {"cell": {"a": 8.65, "b": 3.183, "c": 8.791, "beta": 108.04}, "sites": [["Y", "2e", 0.0567, 0.25, 0.1948], ["Sc", "2e", 0.1676, 0.25, 0.5907], ["Sc", "2e", 0.4519, 0.25, 0.3308], ["Sc", "2e", 0.677, 0.25, 0.0091], ["O", "2e", 0.1179, 0.25, 0.9559], ["O", "2e", 0.3975, 0.25, 0.5584], ["O", "2e", 0.465, 0.25, 0.102], ["O", "2e", 0.7219, 0.25, 0.7703], ["O", "2e", 0.7949, 0.25, 0.2573], ["O", "2e", 0.9243, 0.25, 0.5924]], "relaxed_in": "r²SCAN", "starting_structure": "a calculated one from the Alexandria database"}, "ground_state": {"method": "r²SCAN", "program": "our DFT code", "energy_above_hull_meV_per_atom": 42, "magnetic_order": "none"}, "notes_on_the_results": {"notes": ["Charges from +2 to −2 were calculated, in a supercell of 80 atoms whose images lie 10.2 Å apart. There, at one mean-value k-point, away from Γ, VASP relaxed 16 defect structures with PBEsol, and then, with r²SCAN, the best at each charge that the defect held. A relaxation stops, often at its first step in the second functional, once it is predicted to gain under 4 meV more in the first or 8 meV in the second, and that gain is counted. One that runs out of steps may have up to 50 meV left. The size correction (after Kumagai and Oba) uses a static permittivity of 18 to 22 by axis. Of three sites it is on the one that is lowest at a charge of 0, by 0.15 and 0.37 eV in PBEsol. Its other charges were started only there, and on another site its levels may differ.", "VASP then ran DD-RSH-CAM on three of the defect's structures and on the perfect cell, with the atoms held. Those are the states that were stable in r²SCAN or might become so, and the hybrid hasn't tested any other charge. The valence-band top is the perfect cell's highest level, moved by r²SCAN's step from its k-point to the true top, and the gap of 5.4 eV is DD-RSH-CAM's by our DFT code. DD-RSH-CAM's share of exact exchange falls from 100% at short range to 22% at long range, which is the inverse of the crystal's electronic permittivity, and is half way between at 0.3 Å.", "The study in r²SCAN has these doubts. A hole traps itself beside it by 0.34 eV, and in the perfect crystal by 0.32 eV, so the defect hardly binds it, and the energy and levels at a charge of +1 aren't counted. The hybrid ran only on its structures, so a level beside a charge of +1 isn't settled here either.", "As the Fermi level rises through the gap, the defect's charge seems to go from +1 to 0. (+1/0) isn't settled, and came out 0.98 eV above the valence-band top and 4.45 eV below the conduction-band bottom. No negative state was found to be stable in the gap.", "Counting from the valence-band top, the study from r²SCAN's energies, in HSE06's gap of 4.3 eV, has (+1/0) at 0.34 eV. That puts (+1/0) 3.93 eV below HSE06's conduction-band bottom. That study's energy at a charge of +1 isn't plain r²SCAN's, whose self-interaction tends to spread a carrier. The trapped hole's energy is taken from its orbital, as calculated in the same structure without that carrier. Not all of that study's levels are settled.", "At a charge of 0, it has 7 O at 2.18 to 2.36 Å, where Sc had 7 O at 2.06 to 2.33 Å. At a charge of +1, with one unpaired electron and 60% of the atoms' spin on one O, it has 7 O at 2.19 to 2.37 Å, where Sc had 7 O at 2.06 to 2.33 Å.", "At a charge of +2, DD-RSH-CAM leaves a force of 1.3 eV/Å, net of any in the perfect cell, on an atom of a localised state that misses being stable by 0.02 eV, so that state might gain up to some tenths of an eV by relaxing. With self-interaction taken out, the study in r²SCAN traps a hole 0.34 eV from the valence-band top, at a charge of +1. Methods can differ by half an eV or more on such a carrier, even on one structure."]}, "run_times": {"this_property": ["Our DFT code, r²SCAN DFPT permittivity and Born charges with their ground state (20 atoms, 48 k-points, further k-points of its own for the field's response): 3 s on one H100 GPU.", "Our DFT code, RPA@r²SCAN dielectric matrix at one q-point with its ground state (20 atoms, 3 k-points, 960 empty bands, 150 eV screening cutoff): 13 s on 16 vCPUs (AMD EPYC).", "Our DFT code, DD-RSH-CAM single point (20 atoms, 30 k-points): 44 s on 16 vCPUs (AMD EPYC).", "Our DFT code, r²SCAN single point (20 atoms, 48 k-points): 11 s on 4 vCPUs (Intel Xeon 6975P-C).", "Our DFT code, HSE06 single point (20 atoms, 30 k-points): 38 s on 16 vCPUs (Intel Xeon).", "Our DFT code, r²SCAN single point with band energies (20 atoms, 84 k-points, bands at 4 k-points): 5 s on 16 vCPUs (AMD EPYC).", "Our DFT code, r²SCAN DFPT Γ-point phonons, permittivity and Born charges with their ground state (20 atoms, 48 k-points, further k-points of its own for the field's response): 5 s on one H100 GPU.", "pydefect, finite-size charge corrections, 23 runs: 2 to 4 s each on 4 vCPUs, summing to 64 s.", "Its runs, timed or not, include those on the perfect crystal, and the semilocal search for the defect's structures."]}}